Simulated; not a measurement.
{"formula": "Sc2Au", "space_group": "Pnma", "property": "optical response and colour of a metal", "method": {"name": "r²SCAN", "program": "dft", "known_error": "In our tests on 21 metals, its reflectance near 633 nm missed the measured one by 4 percentage points in the median, but by 19 to 28 in copper, TiN and AuAl₂, and in an earlier test by 38 in VN."}, "notes": ["The spectrum is that of independent particles, without local fields or spin–orbit coupling. The free electrons' damping isn't calculated, but taken as 0.1 eV. The transitions between bands are smeared by 0.1 eV, and their lifetimes, which would smooth peaks and dips, are left out.", "A reflectance is a flat surface's at normal incidence, and the colour is that of its mirror reflection in daylight. They and ε are means over polarisations. The film is free-standing and has that mean ε, and the sunlight is AM1.5G. The sphere is far smaller than the wavelength, and a value for a range is a mean over photon energy.", "r²SCAN puts the filled d bands of Au too high, so any transitions from them begin too low, in a true metal by some tenths of an eV.", "The lowest plasmon is taken as the first energy at which ε₁ rises through zero with an ε₂ under 2, or under 5 if that zero is sharp. The strongest peak of energy loss can lie far higher. Over 8 eV ε₁ often grazes zero, so the plasmon can be many eV wide, and another zero could have counted. Its energy hasn't been tested against measurement."], "structure": {"cell": {"a": 6.552, "b": 4.671, "c": 8.334}, "sites": [["Sc", "4c", 0.016, 0.25, 0.1843], ["Sc", "4c", 0.1535, 0.25, 0.5781], ["Au", "4c", 0.2425, 0.25, 0.9018]], "relaxed_in": "r²SCAN", "starting_structure": "a calculated one from the Materials Project"}, "values": {"unscreened_plasma_energy_of_free_electrons_eV": 2.01, "least_unscreened_plasma_energy_over_polarisations_eV": 1.56, "polarisation_of_plasmon_and_onset": "along b", "lowest_plasmon_eV": 12.27, "interband_onset_eV": null, "reflectance_percent": {"450 nm": 45, "550 nm": 44, "633 nm": 52, "650 nm": 53}, "permittivity_at_633_nm": {"ε1": -1.3, "ε2": 17}, "interband_ε2": {"0.5 eV": 36, "0.75 eV": 24, "1 eV": 26, "1.25 eV": 26, "1.5 eV": 23, "2 eV": 16, "3 eV": 12, "5 eV": 4.7}, "plasmonic_quality_−ε1/ε2_at_633_nm": 0.08, "colour_CIELAB": {"L*": 73, "a*": 5, "b*": 2, "C*": 5}, "sunlight_absorbed_by_an_opaque_piece_percent": 49, "daylight_through_a_10_nm_film_percent": 33, "width_of_hyperbolic_range_eV": 0.0, "absorption_of_a_small_sphere_in_water_um2_per_um3": {"400 to 700 nm": 17, "700 to 1350 nm": 5.3}, "mean_interband_ε2_from_800_to_2500_nm": 26}, "ground_state": {"method": "r²SCAN", "program": "dft", "energy_above_hull_meV_per_atom": 0, "magnetic_order": "none"}, "notes_on_the_results": {"notes": ["The DFT code found the electrons' ground state again for the spectrum, with its own PAW datasets, at the structure that an earlier build had relaxed. The spectrum's ε₁ includes, at each photon energy, the part from the empty bands above those that are summed, and from the atoms' cores where their datasets allow that.", "The free electrons' plasma energy is 2.01 eV (1.6 along a, 2.6 along b and 1.8 along c). The plasmon is given for light polarised along b, where the crystal conducts best. That polarisation's ε₁ first rises through zero at 0.69 eV, but with an ε₂ of 22 that is too damped to count as a plasmon. The lowest zero that is sharp, or has little loss, is the plasmon at 12.27 eV.", "Up to 8 eV, the mean ε₂ of the transitions between bands has a local peak of 9.4 at 6.2 eV. For light polarised along b, the ε₂ of the transitions between bands is already over 1 at 0.3 eV, the lowest energy that is looked at, so no onset is given. A clear window, in which it stays under 1 just above the plasmon, is looked for only where the plasmon lies under 5 eV.", "At 633 nm, by axis, ε is −1.6 + 21i along a, 0.92 + 13i along b and −3.4 + 17i along c. Depending on the polarisation, it reflects 56% along a, 46% along b and 55% along c, a contrast of 10 points.", "Between 0.5 and 5 eV, a small sphere of it in water absorbs with its most prominent peak at 4.28 eV, where its cross-section for each volume is 68 μm² per μm³ and ε is −1.1 + 5.2i for the polarisation that absorbs most. The sphere's plasmon needs ε₁ near −3.5 and a small ε₂.", "From 2.48 eV to 3.15 eV, ε₁ is negative for one polarisation and positive for another, and that is the widest of several such stretches. But to count as hyperbolic it has to be larger in size than ε₂ in both, and no such range is 0.05 eV wide. Within that stretch it comes nearest at 2.88 eV, where ε is −1.9 + 12i along a, 3.6 + 13i along b and 1.8 + 12i along c."]}, "run_times": {"this_property": ["r²SCAN single point with independent-particle optics (12 atoms, 240 k-points, 114 empty bands, k·p interpolation between 120 of the k-points): 76 s on 16 vCPUs (Intel Xeon)."]}}